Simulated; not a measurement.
{"formula": "CuHg2InS4", "space_group": "Pmn2_1", "property": "point defect", "of": {"defect": "Cu vacancy"}, "method": {"name": "HSE06 supercell at one k-point, with the atoms held where r²SCAN left them after a search in PBEsol, and corrected for its size", "program": "VASP 6.6.1, with our DFT code for the band gap and the permittivities, and pydefect 0.10.1 for the correction", "known_error": "This sort of defect wasn't checked systematically, but donors' levels deeper than 0.1 eV were 0.3 eV from measured ones on average, and anion vacancies' 0.5 eV; those tests had no host whose gap r²SCAN closes."}, "notes": ["Charges from +1 to −1 were calculated, in a supercell of 48 atoms whose images lie 9.7 Å apart. There, at one mean-value k-point, away from Γ, VASP relaxed eight defect structures with PBEsol, and then, with r²SCAN, the best at each charge that the defect held. A relaxation stops, often at its first step in the second functional, once it is predicted to gain under 4 meV more in the first or 8 meV in the second, and that gain is counted. One that runs out of steps may have up to 50 meV left. The size correction (after Kumagai and Oba) uses a static permittivity of 15.2 to 17.7 by axis, from our DFT code's perturbation theory with r²SCAN. That functional gives this crystal next to no gap, so the permittivity is a rough one, from a coarse k-mesh that avoids the points of high symmetry.", "A shallow level's depth isn't the hybrid's own, since the model takes its mass and permittivity from the study in r²SCAN.", "The remaining notes are on the crystal's structure and ground state.", "r²SCAN puts Cu's and Ag's filled d levels too high, so such a compound's gap is typically 0.6 to 1.1 eV too narrow, and can close."], "caution": "Some of these results are doubtful; see the notes after them.", "structure": {"cell": {"a": 8.022, "b": 7.059, "c": 6.648}, "sites": [["Cu", "2a", 0, 0.1621, 0], ["Hg", "4b", 0.2488, 0.3318, 0.4942], ["In", "2a", 0, 0.8377, 0.4979], ["S", "2a", 0, 0.1577, 0.6538], ["S", "2a", 0, 0.8601, 0.1239], ["S", "4b", 0.2359, 0.3202, 0.1069]], "relaxed_in": "r²SCAN", "starting_structure": "a calculated one from the Alexandria database"}, "values": {"host_band_gap_eV": 0.72, "stable_charges": [0, -1], "transition_levels": [{"charges": "0/-1", "above_valence_band_eV": 0.03, "below_conduction_band_eV": 0.69, "kind": "shallow acceptor"}]}, "ground_state": {"method": "r²SCAN", "program": "our DFT code", "energy_above_hull_meV_per_atom": 15, "magnetic_order": "none"}, "notes_on_the_results": {"notes": ["VASP then ran HSE06 on two of the defect's structures and on the perfect cell, with the atoms held. Those are the states that were stable in r²SCAN or might become so, and the hybrid hasn't tested any other charge. The valence-band top is the perfect cell's highest level, moved by r²SCAN's step from its k-point to the true top, and the gap of 0.7 eV is HSE06's by our DFT code. Spin–orbit coupling is left out, and may narrow that gap by up to a few tenths of an eV.", "As the Fermi level rises through the gap, the defect's charge goes from 0 to −1. (0/−1) is shallow: no deeper state of its hole was found, and a hydrogen-like model with a calculated band mass of 0.6 free-electron masses binds it by roughly 0.029 eV. No positive state was found to be stable in the gap.", "Counting from the valence-band top, the study from r²SCAN's energies, in the same gap, has (0/−1) shallow, about 0.029 eV from the valence-band top by a hydrogen-like model.", "At a charge of −1, its 4 nearest S (at first 2.30 Å away) move by under 0.05 Å on average.", "In HSE06 some of the charge is in a band at a charge of 0, so that state is left out.", "These further numbers aren't settled. A state at a charge of 0 isn't counted, since some of the charge is in a band. If it is counted, then by HSE06's own states, at 0 and −1, (0/−1) lies 0.06 eV above the valence-band top. The energy of so spread a hole depends on the cell. At its one k-point, the perfect crystal's highest filled level lies 0.11 eV below the valence-band top, and the hole gains up to 0.12 eV by exchange with itself.", "With so narrow a gap in r²SCAN the bands are far from parabolic, so the band mass is rough, and so is a shallow level's depth.", "In r²SCAN the crystal's bands meet or nearly do, so its step to the valence-band top is rough."]}, "run_times": {"this_property": ["Our DFT code, r²SCAN single point (16 atoms, 36 k-points): 11 s on 4 vCPUs (AMD EPYC 9R45).", "Our DFT code, HSE06 single point, 2 runs (16 atoms, 54 k-points): 1.8 to 2.6 min each on 16 vCPUs (AMD EPYC).", "Our DFT code, HSE06 single point with band energies (16 atoms, 54 k-points, bands at 4 k-points): 7.6 min on 16 vCPUs (AMD EPYC).", "Our DFT code, r²SCAN single point with band energies (16 atoms, 54 k-points, bands at 4 k-points): 28 s on 4 vCPUs (Intel Xeon 6975P-C).", "Our DFT code, r²SCAN DFPT permittivity and Born charges with their ground state (16 atoms, 36 k-points): 22 min on 4 vCPUs (AMD EPYC 9R45).", "Our DFT code, r²SCAN DFPT Γ-point phonons with their ground state (16 atoms, 36 k-points): 38 min on 16 vCPUs (AMD EPYC).", "pydefect, finite-size charge corrections, 8 runs: 2 s each on 4 vCPUs, summing to 16 s.", "Its runs, timed or not, include those on the perfect crystal, and the semilocal search for the defect's structures."]}}